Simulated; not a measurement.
{"formula": "Y2InAs", "space_group": "R-3m", "property": "plasma frequency and Fermi velocity", "method": {"name": "r²SCAN+rVV10", "program": "The DFT code and BoltzTraP2 26.3.1", "known_error": "In our tests on 28 metals, its plasma frequencies missed the measured ones by 13% in the median and were mostly too high, most of all in the magnets Fe and FeSn, at 1.7 and 2.6 times the measured."}, "notes": ["BoltzTraP2 interpolated the bands from 264 irreducible k-points. The sums over the Fermi surface are at 300 K, without spin–orbit coupling. The plasma frequency is Drude's, unscreened. All electrons are taken to have one mean free path λ, which isn't calculated. Correlations that make electrons heavier are left out."], "values": {"plasma_frequency_eV": 3.92, "rms_fermi_velocity_1e5_m_per_s": 6.3, "resistivity_times_mean_free_path_1e-16_ohm_m2": 20.9, "lowest_plasma_frequency_eV": 3.08, "highest_plasma_frequency_eV": 4.28, "resistivity_times_mean_free_path_along_best_axis_1e-16_ohm_m2": 17.9, "resistivity_times_mean_free_path_along_worst_axis_1e-16_ohm_m2": 31.0}, "structure": {"cell": {"a": 3.978, "c": 23.645}, "sites": [["Y", "6c", 0, 0, 0.2375], ["In", "3a", 0, 0, 0], ["As", "3b", 0, 0, 0.5]], "relaxed_in": "r²SCAN+rVV10", "starting_structure": "a calculated one from the Alexandria database"}, "ground_state": {"method": "r²SCAN+rVV10", "program": "dft", "energy_above_hull_meV_per_atom": 106, "magnetic_order": "none"}, "notes_on_the_results": {"notes": ["The plasma frequency is 4.28 eV in the ab plane and 3.08 along c, with a root mean square of 3.92. On their own k-mesh, these sums have 0.40 states per eV and atom at the Fermi level.", "The resistivity times λ is 17.9 × 10⁻¹⁶ Ω m² in the ab plane and 31.0 along c, with a harmonic mean of 20.9."]}, "run_times": {"this_property": ["r²SCAN+rVV10 single point with band energies, 2 runs (4 atoms, 400 k-points): 9 s (bands at 80 k-points) and 16 s (bands at 264 k-points) on 4 vCPUs (Intel Xeon).", "r²SCAN+rVV10 single point with band energies (4 atoms, 400 k-points, bands at 320 k-points): 12 s on 16 vCPUs (AMD EPYC).", "BoltzTraP2, band interpolation and Boltzmann transport, 2 runs (4 atoms, 3 bands): 5 s (80 irreducible k-points) and 5 s (264 irreducible k-points) on 4 vCPUs (AMD EPYC).", "Together these used 5.5 vCPU-minutes."]}}